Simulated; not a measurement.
{"formula": "Ba5RhBi2", "space_group": "Pbam", "property": "band gap", "method": {"name": "HSE06, without phonons or spin–orbit coupling, but for the values that name the coupling", "program": "dft", "known_error": "In our tests HSE06 closed several narrow gaps, of up to 0.3 eV, and an optical one of 0.75 eV. A zero can also be false where the real crystal has a lower symmetry."}, "values": {"band_gap_eV": 0.0, "band_gap_with_spin_orbit_eV": 0.0}, "structure": {"cell": {"a": 8.962, "b": 13.788, "c": 5.127}, "sites": [["Ba", "2a", 0, 0, 0], ["Ba", "4g", 0.1349, 0.3047, 0], ["Ba", "4h", 0.185, 0.5725, 0.5], ["Rh", "2c", 0, 0.5, 0], ["Bi", "4h", 0.0748, 0.8295, 0.5]], "relaxed_in": "r²SCAN+rVV10", "starting_structure": "a guess, made by putting other elements into another crystal's structure, and relaxing or resizing it with learned potentials"}, "ground_state": {"method": "r²SCAN+rVV10", "program": "dft", "energy_above_hull_meV_per_atom": 0, "band_gap_eV": 0.0, "band_gap_with_spin_orbit_eV": 0.0, "magnetic_order": "none"}, "notes_on_the_results": {"notes": ["When HSE06 is made self-consistent with spin–orbit coupling, there is still no gap."]}, "run_times": {"this_property": ["HSE06 single point with band energies (16 atoms, 30 k-points, bands at 9 k-points): 41 s on 32 vCPUs (AMD EPYC).", "r²SCAN+SOC single point with band energies (16 atoms, 48 k-points, with a search for the band edges over many further k-points): 68 s on 16 vCPUs (AMD EPYC).", "HSE06+SOC single point with band energies (16 atoms, 30 k-points, bands at 3 k-points): 12 min on 8 vCPUs (AMD EPYC).", "r²SCAN single point (16 atoms, 16 k-points): 15 s on 4 vCPUs (AMD EPYC).", "r²SCAN single point (16 atoms, 144 k-points): 15 s on 16 vCPUs (AMD EPYC).", "r²SCAN single point with band energies (16 atoms, 72 k-points, bands at 88 k-points): 29 s on 16 vCPUs (AMD EPYC).", "Together these used 2.5 vCPU-hours."]}}